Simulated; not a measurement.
{"formula": "Sc5NiTe2", "space_group": "Pbam", "property": "relaxed structure and formation energy", "method": {"name": "r²SCAN", "program": "dft", "known_error": "On compounds other than oxides and halides in our tests, it missed measured formation enthalpies by 0.06 eV per atom and volumes by 1.6% on average. Its competing phases and elements may have used any of our builds. Put on one zero, their energies agreed within 0.13 meV per atom in nine of ten, but about one magnetic run in fifty ended in another state."}, "notes": ["A learned potential took the relaxation's first steps, and DFT finished it. No distortion of lower symmetry was looked for, except any that an order of spins or orbitals brings, so the crystal may be unstable against one.", "The values with spin–orbit coupling rest on a further run, with no atom moved and the spins started along c. All the others leave it out.", "The hull is built from a list of measured and predicted phases of these elements, in the same method. Most of those were relaxed by a learned potential and then loosely by DFT, which in a few left the potential's cell as it was.", "In our tests the cohesive energies of 22 transition metals missed by 0.4 eV per atom on average, and a compound carries its elements' errors in proportion.", "The states at the Fermi level are averaged over about 0.1 eV.", "A label such as Sc1 counts that element's sites, in the structure's order.", "The formation energy is relative to hcp Sc (ferromagnetic in r²SCAN, unlike the real metal; the moments lower that metal by about 40 meV per Sc atom), ferromagnetic fcc Ni and trigonal Te.", "Our list of phases has no other structure of this formula, so none was compared.", "r²SCAN can give a metal moments that are too large, or that the real one lacks, and can choose the wrong order."], "structure": {"cell": {"a": 7.353, "b": 11.534, "c": 4.144}, "sites": [["Sc", "2a", 0, 0, 0], ["Sc", "4g", 0.1382, 0.306, 0], ["Sc", "4h", 0.1799, 0.5657, 0.5], ["Ni", "2c", 0, 0.5, 0], ["Te", "4h", 0.0667, 0.826, 0.5]], "relaxed_in": "r²SCAN", "before_relaxation": {"source": "a calculated one from the Alexandria database", "space_group": "Pbam", "cell": {"a": 7.354, "b": 11.519, "c": 4.174}, "sites": [["Sc", "2a", 0, 0, 0], ["Sc", "4g", 0.1405, 0.3043, 0], ["Sc", "4h", 0.1786, 0.5671, 0.5], ["Ni", "2c", 0, 0.5, 0], ["Te", "4h", 0.0655, 0.8265, 0.5]]}}, "values": {"formation_energy_eV_per_atom": -0.746, "energy_above_hull_meV_per_atom": 80, "cohesive_energy_eV_per_atom": 4.41, "band_gap_eV": 0.0, "states_at_fermi_level_per_eV_per_atom": 0.83, "unenhanced_sommerfeld_coefficient_mJ_per_K2_per_mol_of_atoms": 1.96, "density_g_per_cm3": 5.09, "volume_Å3_per_atom": 21.97, "magnetic_order": "antiferromagnetic", "kind_of_order_is_decided_in_this_method": true, "net_moment_μB_per_formula_unit": 0.0, "formation_energy_with_spin_orbit_eV_per_atom": -0.74, "band_gap_with_spin_orbit_eV": 0.0, "states_at_fermi_level_with_spin_orbit_per_eV_per_atom": 0.83, "dimensions_of_bonding": 3, "is_polar": false, "nearest_neighbours_Å": {"Sc–Ni": 2.46, "Sc–Te": 2.93}, "neighbours": {"Sc1": "4 Te at 2.93 Å, 8 Sc (4 at 3.23, 2 at 3.48 and 2 at 3.67 Å) and 2 Ni at 3.68 Å", "Sc2": "1 Ni at 2.46 Å, 4 Te (2 at 2.98 and 2 at 3.01 Å) and 8 Sc at 3.46 to 3.71 Å", "Sc3": "2 Ni at 2.57 Å (107° apart), 9 Sc at 3.05 to 3.71 Å and 3 Te (1 at 3.11, 1 at 3.12 and 1 at 3.33 Å)", "Ni": "6 Sc (2 at 2.46 and 4 at 2.57 Å) [octahedron, angles 73 to 107°]", "Te": "9 Sc at 2.93 to 3.33 Å"}, "lowest_mixture_of_other_formulas": [{"formula": "Sc6NiTe2", "space_group": "P-62m", "share_of_atoms": 0.375, "formation_energy_eV_per_atom": -0.743, "structure_is_from": "the Materials Project"}, {"formula": "Sc5Ni2Te2", "space_group": "Pnma", "share_of_atoms": 0.375, "formation_energy_eV_per_atom": -0.843, "structure_is_from": "the Materials Project"}, {"formula": "Sc2Te", "space_group": "Pnma", "share_of_atoms": 0.25, "formation_energy_eV_per_atom": -0.924, "structure_is_from": "the Materials Project"}], "energy_above_that_mixture_meV_per_atom": 80}, "notes_on_the_results": {"notes": ["Through its 4 Te, Sc1 shares edges with 10 Sc, and corners with 12 Sc (Sc–Te–Sc 131 to 139°). Through its 4 Te, Sc2 shares edges with 8 Sc, and corners with 16 Sc (Sc–Te–Sc 69 to 144°). Through its 3 Te, Sc3 shares edges with 5 Sc, and corners with 14 Sc (Sc–Te–Sc 69 to 135°). That count leaves out Ni."]}, "run_times": {"relaxation_and_ground_state": ["The learned potential PET-OMat, first guess at the structure, which DFT may not use (16 atoms): 10 s on 4 vCPUs (AMD EPYC).", "r²SCAN single point, 2 runs (16 atoms): 26 s (24 k-points, spin-polarised) and 35 s (120 k-points, light settings) on 4 vCPUs.", "r²SCAN single point, 16 runs (spin-polarised): from 15 s (16 atoms, 144 k-points, light settings) to 2.2 min (16 atoms, 288 k-points) on 16 vCPUs (Intel Xeon), summing to 15 min.", "r²SCAN relaxation, 2 runs (spin-polarised): 51 s (16 atoms, 112 k-points, 4 steps) and 8.4 min (32 atoms, 144 k-points, 6 steps) on 16 vCPUs.", "r²SCAN single point with band energies (32 atoms, 144 k-points, bands at 85 k-points, spin-polarised): 5.5 min on 16 vCPUs (Intel Xeon).", "r²SCAN single point with density of states (32 atoms, 32 k-points, 256-point k-mesh for the density of states, spin-polarised): 2.0 min on 16 vCPUs (Intel Xeon).", "r²SCAN+SOC single point with density of states (32 atoms, 32 k-points, 256-point k-mesh for the density of states): 6.4 min on 16 vCPUs (Intel Xeon).", "Together these used 10 vCPU-hours."]}}